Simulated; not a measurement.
{"formula": "CdIn2O4", "space_group": "Fd-3m", "property": "relaxed structure and ground state", "method": {"name": "vdW-DF2", "program": "VASP 6.6.1", "in_general": "The crystal is relaxed with density functional theory in VASP, a plane-wave PAW code, using vdW-DF2, a nonlocal van der Waals functional, with spin. DFT starts from a learned potential's guess (PET-MAD or PET-OMat) where that lies near the starting structure, and from the starting structure too where the guess goes far. A few collinear magnetic orders are tried wherever a moment survives, and the relaxation keeps the starting symmetry unless such an order lowers it. All this is at 0 K, for perfectly ordered crystals, without zero-point energy, spin–orbit coupling or a Hubbard U. VASP gives the energies, forces and stresses, and our own optimiser moves the atoms and the cell, with the stress corrected for the finite cutoff.", "caveats": ["It is calculated as a normal spinel, with all the Cd on the tetrahedral sites. Real samples can be partly inverted."]}, "structure": {"origin_choice": 2, "cell": {"a": 9.479}, "sites": [["Cd", "8a", 0.125, 0.125, 0.125], ["In", "16d", 0.5, 0.5, 0.5], ["O", "32e", 0.2633, 0.2633, 0.2633]], "relaxed_in": "vdW-DF2", "starting_structure": "a measured one from the Crystallography Open Database", "before_relaxation": {"space_group": "Fd-3m", "origin_choice": 2, "cell": {"a": 9.166}, "sites": [["Cd", "8a", 0.125, 0.125, 0.125], ["In", "16d", 0.5, 0.5, 0.5], ["O", "32e", 0.26, 0.26, 0.26]]}}, "values": {"volume_Å3_per_atom": 15.21, "density_g_per_cm3": 6.33, "formation_energy_eV_per_atom": -1.604, "band_gap_eV": 0.67, "least_direct_gap_eV": 0.73, "magnetic_order": "none"}, "measured": ["Measured at an unlisted temperature: a = 9.166 Å (Zeitschrift für Kristallographie 140, 410, 1974; COD 8104161). The relaxed volume is 10.6% larger. In the measured cell, the relaxed fractional coordinates put every atom within 0.06 Å of its measured place."], "notes_on_the_results": {"notes": ["Relaxed CdIn₂O₄: space group Fd-3m, 14 atoms in the primitive cell, 15.21 Å³ per atom, 6.33 g/cm³", "Neighbours: Cd has 4 O at 2.27 Å [CdO₄ tetrahedron]. In has 6 O at 2.25 Å [InO₆ octahedron, angles 83 to 97°]. O has 3 In at 2.25 Å and 1 Cd at 2.27 Å. The shortest In–In distance is 3.35 Å and Cd–In 3.93 Å.", "Formation energy: −1.604 eV per atom, from hcp Cd (space group P6_3/mmc), tetragonal In (space group I4/mmm) and O₂ molecules.", "Magnetism: no moments survive from a start with parallel spins.", "Band gap (vdW-DF2): 0.67 eV, indirect, from L to Γ. The least direct gap is 0.73 eV, at Γ."]}, "run_times": {"this_calculation": ["VASP, vdW-DF2 single point, 3 runs (14 atoms): from 47 s (3×3×3 k-mesh, spin-polarised, light settings) to 1.7 min (5×5×5 k-mesh) on 16 vCPUs, summing to 3.8 min.", "The learned potential PET-OMat, finite-difference Hessian to precondition DFT's relaxation (14 atoms): 12 s on 4 vCPUs (AMD EPYC).", "VASP, vdW-DF2 relaxation (14 atoms, 4×4×4 k-mesh, 3 steps): 2.2 min on 16 vCPUs (Intel Xeon).", "VASP, vdW-DF2 single point with band energies (14 atoms, 5×5×5 k-mesh, bands at 46 k-points): 2.7 min on 16 vCPUs (Intel Xeon).", "Together these used 2.4 vCPU-hours."]}}